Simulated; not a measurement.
{"material": "amorphous SiO₂/largely crystalline HfO₂ with an oxide layer of 75% Dy and 25% Ta", "family": "dipole layers between amorphous silica and largely crystalline hafnia", "design": {"dopant": "Dy", "codopant": "Ta", "share": 25}, "added_cations_1e14_per_cm2": {"Dy": 5.44, "Ta": 1.81}, "method": "Learned potentials made this structure. NEP89 quenched the two films, and PET-MAD relaxed them, and then, with every mass set to 25 u, melted the middle of the stack at 5000 K, held it at 3200 K for 4.5 ps, cooled it to 1400 K in 9 ps and then to 100 K, and relaxed it. r²SCAN in our DFT code at 500 eV (PAW, Γ point, dipole correction) then relaxed it for up to 12 steps, towards 0.12 eV/Å. Atoms tagged 0 stayed where the potentials put them, and those tagged 2 moved as one body. The undoped stacks' and crystalline oxides' values were calculated beforehand in our DFT code, with the same PAW files. A threshold shift is the vacuum step of a blank, which is the same stack with a layer of HfO₂, less this stack's. The learned potential is poor for open 4f shells, so it melted Y in place of Dy, and only the DFT relaxation tells the two apart. There Dy is trivalent, with its 4f electrons held in the core, so their levels are left out of the gap.", "check_against_measurements": "This method missed its check: for six elements, differences between mean shifts were 0.32 V off, where 0.25 was allowed and predicting no change gives 0.44. That supports a large change's direction, and not its size. The other quantities are unchecked. Measured with Dy alone, in other stacks: about −0.25 V from a 1 nm cap, of which an unknown share reached the interface (Van Elshocht et al., Journal of Vacuum Science and Technology B 27, 209, 2009).", "limits": "There is no silicon channel, gate metal or fixed charge, and the layer was put at the interface by hand. The potentials have no explicit long-range electrostatics. PET-MAD's energies favour large dipoles more than r²SCAN's do, so it probably exaggerates differences between layers. The slab's free faces can set its gap. The melt's height is fixed by an assumed volume for each oxide, which the added thickness mostly repeats.", "note": "This is one small glass. Its step scatters from glass to glass by 0.6 to 1.2 V, depending on the layer, so only the mean of many is a prediction. A state's shares are as our DFT code divides it among the atoms, and another division would give other shares.", "caution": "Some of these results are doubtful; see the notes after them.", "zero_of_the_shifts": "The blank only adds HfO₂ to HfO₂, which should shift nothing, yet its vacuum step lies 0.26 ± 0.05 V from that of the stack with no layer, for an unknown cause. So the zero of these shifts is unsure by about that much, and those from the blank were mostly more negative than the measured ones.", "threshold_shift_of_all_cells_V": {"mean": -0.302, "standard_error": 0.072, "cells": 127, "mean_from_the_stack_with_no_layer": -0.039}, "r2SCAN": {"vacuum_step_hafnia_less_silica_eV": -0.84, "slab_gap_eV": 4.13, "highest_filled_state_shares": {"Si": 0.0, "O": 0.96, "Hf": 0.03, "Dy": 0.01, "Ta": 0.0}, "lowest_empty_state_shares": {"Si": 0.0, "O": 0.41, "Hf": 0.57, "Dy": 0.01, "Ta": 0.01}, "threshold_shift_V": -0.401, "largest_force_left_eV_per_angstrom": 0.092, "dopants": {"Dy": {"effective_coordination_number": 5.9, "oxygen_bond_angstrom": 2.313, "share_of_its_oxygens_on_Si": 0.48, "share_of_its_oxygens_on_Hf": 0.55}, "Ta": {"effective_coordination_number": 5.02, "oxygen_bond_angstrom": 1.934, "share_of_its_oxygens_on_Si": 0.33, "share_of_its_oxygens_on_Hf": 0.22}}, "Si_O_Si_bridges": 40, "oxygens_on_one_Si": 16, "O_O_bonds": 0}, "structure_from_the_learned_potentials": {"cell_angstrom": [10.5, 10.5, 29.0], "elements": "Si Si O O O O Si Si O Si Si Si O O Si O O O O O Si Si Si O Si Si O O Si Si O Si O O O O O Si Si O O O O O O O O O O O Si O Si O O O Si O O O Si O O O O O O O O Si Si O O O O O Hf Hf Hf O O O Hf O O O O O Hf O Hf O Hf O O O O Hf O O Hf O Hf Hf Hf O O Hf Hf O Hf O O O O O Hf O O O O O Hf Hf Hf O Hf O Hf O O O O O O Hf O O O O O Hf O Hf Dy O Dy O Ta Ta Dy O O O O O Dy O O O O O O Dy O Dy", "tags": "1110111010001000001010101001111100010000111001100100101001011110011001011121111112121222212121211222122211121122221211122121211222111122222211211111111111111111111111", "positions_angstrom": [[2.896, 2.404, 16.15], [8.15, 1.026, 9.013], [1.872, 5.739, 9.374], [2.651, 1.291, 7.022], [2.161, 10.024, 13.767], [0.166, 9.84, 12.046], [1.698, 9.341, 12.336], [8.625, 1.405, 5.912], [8.845, 9.45, 15.42], [2.862, 2.906, 6.952], [1.826, 6.92, 8.305], [10.411, 3.842, 5.862], [1.831, 7.754, 12.43], [6.499, 3.457, 7.185], [7.624, 4.631, 7.23], [4.256, 3.054, 6.031], [7.015, 5.874, 6.406], [8.949, 10.359, 5.49], [5.331, 8.96, 12.393], [7.37, 8.236, 5.364], [9.753, 0.59, 11.617], [3.783, 0.12, 7.059], [2.656, 4.382, 9.711], [3.461, 9.398, 6.028], [5.597, 8.12, 11.034], [7.291, 8.768, 8.57], [8.755, 1.414, 7.555], [6.701, 2.819, 15.525], [0.862, 6.886, 16.944], [7.921, 3.911, 10.052], [1.53, 2.196, 15.308], [5.293, 5.025, 11.352], [2.096, 7.242, 5.159], [6.136, 8.044, 7.68], [7.091, 1.838, 5.426], [4.712, 4.597, 12.799], [9.135, 4.276, 6.775], [0.604, 6.722, 5.646], [6.324, 7.329, 6.216], [3.176, 3.6, 8.41], [7.48, 0.785, 17.795], [0.042, 1.966, 11.914], [7.541, 2.379, 9.654], [7.843, 4.937, 8.793], [9.776, 2.42, 5.28], [6.963, 8.196, 10.105], [1.747, 8.324, 9.13], [1.421, 3.504, 6.445], [3.222, 7.095, 7.482], [9.396, 3.973, 10.701], [3.409, 7.758, 6.004], [8.639, 8.682, 7.611], [9.288, 7.886, 15.329], [4.869, 7.239, 5.495], [2.612, 9.906, 11.055], [10.0, 7.893, 5.381], [8.78, 8.806, 5.962], [3.936, 3.599, 15.688], [7.026, 10.352, 8.818], [6.703, 4.396, 10.999], [0.266, 3.531, 11.512], [5.581, 6.604, 11.751], [1.613, 3.505, 10.562], [5.224, 0.85, 6.835], [3.758, 9.966, 8.52], [0.528, 4.472, 12.76], [4.085, 4.8, 10.356], [0.204, 5.249, 5.026], [0.657, 6.54, 7.263], [3.069, 9.105, 9.71], [5.748, 2.313, 6.313], [9.275, 0.485, 10.065], [3.759, 5.152, 18.954], [6.646, 2.457, 20.296], [7.949, 2.389, 23.969], [6.88, 2.771, 13.156], [7.626, 6.025, 18.047], [5.27, 3.944, 19.735], [5.655, 7.882, 19.619], [5.164, 8.373, 15.109], [0.978, 2.497, 20.35], [2.699, 5.894, 23.963], [9.475, 7.878, 19.948], [10.39, 2.392, 23.912], [6.489, 0.231, 14.867], [7.951, 5.888, 23.964], [2.692, 9.393, 23.966], [10.344, 7.645, 21.955], [9.095, 7.641, 23.542], [0.927, 8.999, 20.23], [6.508, 9.389, 22.442], [2.394, 7.034, 17.486], [9.096, 0.638, 23.544], [0.137, 0.995, 17.515], [7.622, 4.136, 22.152], [6.171, 4.596, 17.9], [0.117, 7.302, 18.369], [3.842, 0.64, 23.542], [5.094, 0.639, 21.957], [7.624, 0.637, 22.156], [4.047, 0.795, 18.426], [5.095, 7.638, 21.955], [3.842, 7.642, 23.539], [3.845, 4.141, 23.544], [0.393, 0.642, 19.472], [6.531, 9.512, 20.429], [3.708, 2.659, 20.008], [1.259, 5.894, 22.436], [7.585, 0.63, 19.767], [6.19, 5.917, 20.222], [6.509, 5.888, 22.441], [7.623, 7.64, 22.154], [5.094, 4.14, 21.959], [10.346, 0.64, 21.956], [9.19, 9.894, 19.755], [10.391, 5.893, 23.909], [2.255, 3.906, 19.458], [9.118, 2.0, 19.713], [5.242, 2.406, 18.129], [2.372, 7.644, 22.148], [2.374, 0.644, 22.15], [5.278, 9.78, 18.183], [6.508, 2.386, 22.442], [4.841, 6.849, 13.898], [1.256, 9.394, 22.437], [0.436, 4.281, 18.589], [7.056, 2.719, 17.402], [10.387, 9.394, 23.911], [1.259, 2.392, 22.439], [2.697, 2.393, 23.968], [8.602, 4.012, 17.776], [5.692, 5.449, 14.999], [5.781, 7.112, 17.672], [7.77, 7.925, 18.868], [5.133, 9.389, 23.909], [9.096, 4.138, 23.539], [5.139, 2.389, 23.916], [5.141, 5.893, 23.915], [7.944, 9.39, 23.974], [2.373, 4.142, 22.152], [1.507, 5.799, 20.368], [9.617, 3.91, 19.934], [10.345, 4.138, 21.954], [2.092, 7.506, 19.509], [6.714, 9.127, 16.606], [4.278, 8.096, 10.109], [0.354, 0.192, 15.51], [0.408, 8.104, 15.928], [7.732, 1.423, 14.16], [5.327, 3.44, 14.213], [1.018, 6.272, 13.757], [3.587, 0.938, 16.408], [2.334, 3.041, 17.56], [8.86, 5.817, 19.806], [9.254, 1.847, 15.209], [3.779, 8.275, 19.753], [4.408, 10.266, 14.019], [4.391, 1.934, 13.769], [9.522, 7.136, 13.967], [3.156, 6.387, 14.684], [2.295, 0.3, 19.038], [8.31, 7.075, 16.387], [8.486, 0.559, 12.654], [0.09, 3.336, 16.646], [0.594, 5.53, 16.117], [4.242, 5.712, 16.792]]}, "structure_after_r2SCAN": {"cell_angstrom": [10.5, 10.5, 29.0], "elements": "Si Si O O O O Si Si O Si Si Si O O Si O O O O O Si Si Si O Si Si O O Si Si O Si O O O O O Si Si O O O O O O O O O O O Si O Si O O O Si O O O Si O O O O O O O O Si Si O O O O O Hf Hf Hf O O O Hf O O O O O Hf O Hf O Hf O O O O Hf O O Hf O Hf Hf Hf O O Hf Hf O Hf O O O O O Hf O O O O O Hf Hf Hf O Hf O Hf O O O O O O Hf O O O O O Hf O Hf Dy O Dy O Ta Ta Dy O O O O O Dy O O O O O O Dy O Dy", "tags": "1110111010001000001010101001111100010000111001100100101001011110011001011121111112121222212121211222122211121122221211122121211222111122222211211111111111111111111111", "positions_angstrom": [[3.27, 2.199, 16.005], [8.21, 0.972, 9.015], [1.866, 5.724, 9.359], [2.651, 1.291, 7.022], [2.354, 9.882, 13.764], [0.367, 9.775, 11.992], [1.885, 9.246, 12.318], [8.625, 1.405, 5.912], [9.187, 9.248, 15.373], [2.862, 2.906, 6.952], [1.826, 6.92, 8.305], [10.411, 3.842, 5.862], [2.029, 7.658, 12.35], [6.499, 3.457, 7.185], [7.624, 4.631, 7.23], [4.256, 3.054, 6.031], [7.015, 5.874, 6.406], [8.949, 10.359, 5.49], [5.435, 8.819, 12.418], [7.37, 8.236, 5.364], [9.875, 0.448, 11.525], [3.783, 0.12, 7.059], [2.656, 4.376, 9.705], [3.461, 9.398, 6.028], [5.667, 8.046, 11.018], [7.291, 8.768, 8.57], [8.755, 1.414, 7.555], [7.034, 2.65, 15.403], [1.243, 6.656, 16.841], [7.992, 3.887, 10.037], [1.896, 2.002, 15.173], [5.33, 4.942, 11.305], [2.096, 7.242, 5.159], [6.136, 8.044, 7.68], [7.091, 1.838, 5.426], [4.84, 4.453, 12.753], [9.135, 4.276, 6.775], [0.604, 6.722, 5.646], [6.324, 7.329, 6.216], [3.176, 3.6, 8.41], [7.891, 0.519, 17.624], [0.038, 1.891, 11.804], [7.672, 2.335, 9.68], [7.843, 4.937, 8.793], [9.776, 2.42, 5.28], [7.031, 8.169, 10.095], [1.79, 8.308, 9.158], [1.421, 3.504, 6.445], [3.222, 7.095, 7.482], [9.458, 4.007, 10.695], [3.409, 7.758, 6.004], [8.639, 8.682, 7.611], [9.644, 7.694, 15.254], [4.869, 7.239, 5.495], [2.778, 9.871, 11.062], [10.0, 7.893, 5.381], [8.78, 8.806, 5.962], [4.302, 3.418, 15.595], [7.026, 10.352, 8.818], [6.727, 4.302, 10.946], [0.301, 3.466, 11.495], [5.663, 6.511, 11.681], [1.636, 3.465, 10.534], [5.224, 0.85, 6.835], [3.758, 9.966, 8.52], [0.623, 4.327, 12.78], [4.074, 4.806, 10.358], [0.204, 5.249, 5.026], [0.657, 6.54, 7.263], [3.144, 9.064, 9.706], [5.748, 2.313, 6.313], [9.368, 0.339, 9.975], [4.15, 4.84, 18.855], [7.006, 2.127, 20.159], [8.349, 2.056, 23.836], [7.191, 2.63, 13.039], [8.024, 5.752, 17.921], [5.664, 3.629, 19.588], [6.059, 7.546, 19.544], [5.484, 8.226, 15.109], [1.368, 2.176, 20.213], [3.1, 5.561, 23.829], [9.853, 7.59, 19.843], [10.791, 2.059, 23.778], [6.796, 0.06, 14.827], [8.351, 5.555, 23.83], [3.093, 9.06, 23.833], [10.745, 7.312, 21.822], [9.496, 7.308, 23.408], [1.319, 8.717, 20.136], [6.909, 9.056, 22.308], [2.774, 6.761, 17.387], [9.497, 0.305, 23.41], [0.485, 0.836, 17.394], [8.022, 3.803, 22.019], [6.573, 4.333, 17.78], [0.5, 7.039, 18.267], [4.243, 0.307, 23.408], [5.495, 0.306, 21.824], [8.024, 0.304, 22.022], [4.387, 0.589, 18.319], [5.496, 7.305, 21.821], [4.243, 7.309, 23.405], [4.246, 3.808, 23.41], [0.756, 0.358, 19.328], [6.959, 9.168, 20.316], [4.086, 2.308, 19.835], [1.66, 5.561, 22.302], [7.932, 0.308, 19.592], [6.597, 5.583, 20.105], [6.909, 5.555, 22.307], [8.023, 7.307, 22.02], [5.495, 3.806, 21.825], [10.747, 0.307, 21.822], [9.573, 9.598, 19.566], [10.792, 5.56, 23.775], [2.631, 3.606, 19.339], [9.464, 1.694, 19.611], [5.633, 2.162, 17.956], [2.773, 7.312, 22.014], [2.774, 0.31, 22.017], [5.693, 9.636, 18.136], [6.908, 2.053, 22.308], [5.139, 6.748, 13.858], [1.657, 9.061, 22.303], [0.816, 3.988, 18.493], [7.449, 2.453, 17.257], [10.787, 9.061, 23.778], [1.66, 2.06, 22.305], [3.098, 2.06, 23.834], [8.992, 3.744, 17.653], [6.017, 5.287, 14.867], [6.166, 6.851, 17.579], [8.146, 7.626, 18.766], [5.534, 9.056, 23.776], [9.496, 3.805, 23.406], [5.54, 2.056, 23.782], [5.542, 5.56, 23.781], [8.345, 9.056, 23.841], [2.774, 3.809, 22.019], [1.918, 5.498, 20.241], [9.977, 3.606, 19.812], [10.746, 3.806, 21.82], [2.483, 7.231, 19.414], [7.082, 8.922, 16.544], [4.367, 8.054, 10.068], [0.667, 0.008, 15.398], [0.77, 7.884, 15.844], [8.009, 1.247, 14.073], [5.658, 3.294, 14.078], [1.324, 6.114, 13.683], [3.968, 0.728, 16.248], [2.713, 2.782, 17.436], [9.258, 5.528, 19.682], [9.574, 1.629, 15.066], [4.187, 7.977, 19.579], [4.63, 10.14, 14.116], [4.706, 1.777, 13.681], [9.864, 7.005, 13.861], [3.466, 6.276, 14.626], [2.625, -0.037, 18.794], [8.679, 6.848, 16.284], [8.61, 0.311, 12.543], [0.464, 3.122, 16.52], [0.952, 5.31, 16.006], [4.622, 5.479, 16.717]]}, "notes_on_the_results": {"known_limit": "Where our DFT code holds a lanthanide's 4f shell in the core, it uses pslibrary's PAW files with an added f projector. That projector was set by agreement with VASP, so a repeat in VASP isn't wholly independent. "}, "run_times": ["melt and quench of 2 cells with the learned potential PET-MAD, 64 runs (166 atoms): 2,088 to 6,981 s each on 4 vCPUs (AMD EPYC, Intel Xeon).", "r²SCAN relaxation in our DFT code, 127 runs (166 atoms): 126 to 1,321 s each on 16 vCPUs (AMD EPYC, Intel Xeon).", "HSE06 single point in our DFT code, 4 runs (166 atoms): 553 to 970 s each on 16 vCPUs (AMD EPYC, Intel Xeon)."]}